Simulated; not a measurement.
{"formula": "Cu2SiS3", "space_group": "Cc", "property": "point defect", "of": {"defect": "Ni on Cu's site", "site": ["Cu", "4a", 0, 0.2549, 0.4969]}, "method": {"name": "DD-RSH-CAM supercell at one k-point, with the atoms held where r²SCAN left them after a search in PBEsol, and corrected for its size", "program": "VASP 6.6.1, with our DFT code for the band gap and the permittivities, and pydefect 0.10.1 for the correction", "known_error": "Only four levels of V to Ni in semiconductors were checked, which were 0.5 eV from measured ones on average and up to 1.2."}, "notes": ["Where Ni has a partly filled d or f shell, its levels are less sure, since its structures and spins are r²SCAN's, and a hybrid too can misplace such a shell.", "Only the nearest neighbours are listed, so longer bonds may be left out.", "The remaining notes are on the crystal's structure and ground state.", "r²SCAN puts Cu's and Ag's filled d levels too high, so such a compound's gap is typically 0.6 to 1.1 eV too narrow, and can close."], "values": {"host_band_gap_eV": 2.95, "stable_charges": [1, 0], "transition_levels": [{"charges": "+1/0", "above_valence_band_eV": 1.5, "below_conduction_band_eV": 1.45}]}, "structure": {"cell": {"a": 6.308, "b": 11.103, "c": 6.288, "beta": 108.32}, "sites": [["Cu", "4a", 0, 0.0875, 0], ["Cu", "4a", 0, 0.2549, 0.4969], ["Si", "4a", 0.0215, 0.4152, 0.0197], ["S", "4a", 0.3716, 0.4158, 0.1168], ["S", "4a", 0.3821, 0.2387, 0.6171], ["S", "4a", 0.387, 0.0758, 0.1442]], "relaxed_in": "r²SCAN", "starting_structure": "a calculated one from the Materials Project"}, "ground_state": {"method": "r²SCAN", "program": "our DFT code", "energy_above_hull_meV_per_atom": 6, "magnetic_order": "none"}, "notes_on_the_results": {"notes": ["Charges from +3 to −1 were calculated, in a supercell of 48 atoms whose images lie 9.6 Å apart. There, at one mean-value k-point, away from Γ, VASP relaxed 22 defect structures with PBEsol, and then, with r²SCAN, the best at each charge that the defect held. A relaxation stops, often at its first step in the second functional, once it is predicted to gain under 4 meV more in the first or 8 meV in the second, and that gain is counted. One that runs out of steps may have up to 50 meV left. The size correction (after Kumagai and Oba) uses a static permittivity of 9.0 to 10.7 by axis. Of two sites it is on the one that is lowest at a charge of +1, by 0.04 eV in PBEsol. Its other charges were started only there, and on another site its levels may differ.", "VASP then ran DD-RSH-CAM on three of the defect's structures and on the perfect cell, with the atoms held. Those are the states that were stable in r²SCAN or might become so, and the hybrid hasn't tested any other charge. The valence-band top is the perfect cell's highest level, moved by r²SCAN's step from its k-point to the true top, and the gap of 2.9 eV is DD-RSH-CAM's by our DFT code. DD-RSH-CAM's share of exact exchange falls from 100% at short range to 13% at long range, which is the inverse of the crystal's electronic permittivity, and is half way between at 0.4 Å. In our tests DD-RSH-CAM gives Cu₂O its measured gap, but makes those of CuCl, CuBr and CuI 0.5 to 0.8 eV too wide.", "As the Fermi level rises through the gap, the defect's charge goes from +1 to 0. (+1/0) lies 1.50 eV above the valence-band top and 1.45 eV below the conduction-band bottom. No negative state was found to be stable in the gap.", "Counting from the valence-band top, the study from r²SCAN's energies, in HSE06's gap of 2.5 eV, has (+1/0) at 0.73 eV; (0/−1) at 1.67 eV. That puts (+1/0) 1.72 eV and (0/−1) 0.78 eV below HSE06's conduction-band bottom.", "At a charge of +1, with two unpaired electrons and 93% of the atoms' spin on one Ni, it has 4 S at 2.24 to 2.29 Å, where Cu had 4 S at 2.27 to 2.31 Å. At a charge of 0, with one unpaired electron and 97% of the atoms' spin on one Ni, it has 4 S at 2.25 Å, where Cu had 4 S at 2.27 to 2.31 Å."]}, "run_times": {"this_property": ["Our DFT code, r²SCAN DFPT permittivity and Born charges with their ground state (12 atoms, 80 k-points, further k-points of its own for the field's response): 5 s on one H100 GPU.", "Our DFT code, RPA@r²SCAN dielectric matrix at one q-point with its ground state (12 atoms, 3 k-points, 872 empty bands, 150 eV screening cutoff): 25 s on 16 vCPUs (AMD EPYC).", "Our DFT code, DD-RSH-CAM single point (12 atoms, 45 k-points): 66 s on 16 vCPUs (AMD EPYC).", "Our DFT code, DD-RSH-CAM's screened stand-in single point with band energies (12 atoms, 45 k-points, bands at 4 k-points): 3.1 min on 16 vCPUs (AMD EPYC).", "Our DFT code, r²SCAN single point (12 atoms, 45 k-points): 6 s on 4 vCPUs (AMD EPYC 9R45).", "Our DFT code, HSE06 single point with band energies (12 atoms, 45 k-points, bands at 4 k-points): 86 s on 16 vCPUs (AMD EPYC).", "Our DFT code, r²SCAN single point with band energies (12 atoms, 108 k-points, bands at 4 k-points): 20 s on 4 vCPUs (AMD EPYC).", "Our DFT code, r²SCAN DFPT Γ-point phonons, permittivity and Born charges with their ground state (12 atoms, 80 k-points, further k-points of its own for the field's response): 86 s on 16 vCPUs (AMD EPYC).", "pydefect, finite-size charge corrections, 25 runs: 2 to 4 s each on 4 vCPUs (AMD EPYC), summing to 77 s.", "Its runs, timed or not, include those on the perfect crystal, and the semilocal search for the defect's structures."]}}